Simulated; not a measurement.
{"formula": "La2MgAg4Ga3", "space_group": "P-4m2", "property": "electric field gradients and quadrupole couplings", "method": {"name": "r²SCAN", "program": "dft", "known_error": "In our tests on 74 crystals, 83 quadrupole couplings of various elements lay typically 10% from the measured ones, and within 25% four times in five, though small ones can be far off."}, "notes": ["The gradients are for atoms at rest. Vzz is the tensor's principal value of largest size. A coupling is the size of eQVzz/h, for the isotope's tabulated quadrupole moment Q (Stone, IAEA, INDC(NDS)-0833, 2021). A site's number counts its element's sites in the structure's order."], "caution": "Some of these results are doubtful; see the notes after them.", "values": {"sites": {"La": {"Vzz_1e21_V_per_m2": 6.77, "asymmetry": 0.27, "isotope": "139La", "quadrupole_coupling_size_MHz": 33.7, "highest_NQR_line_MHz": 7.17}, "Mg": {"Vzz_1e21_V_per_m2": -0.1, "asymmetry": 0.0, "isotope": "25Mg", "quadrupole_coupling_size_MHz": 0.466, "highest_NQR_line_MHz": 0.14}, "Ag1": {"Vzz_1e21_V_per_m2": -1.71, "asymmetry": 0.0}, "Ag2": {"Vzz_1e21_V_per_m2": -1.58, "asymmetry": 0.0}, "Ag3": {"Vzz_1e21_V_per_m2": 6.22, "asymmetry": 0.58}, "Ga1": {"Vzz_1e21_V_per_m2": -0.67, "asymmetry": 0.0, "Vzz_axis": "along c", "isotope": "69Ga", "quadrupole_coupling_size_MHz": 2.79, "highest_NQR_line_MHz": 1.39}, "Ga2": {"Vzz_1e21_V_per_m2": 1.77, "asymmetry": 0.67, "Vzz_axis": "along c (towards a neighbouring Ag)", "isotope": "69Ga", "quadrupole_coupling_size_MHz": 7.31, "highest_NQR_line_MHz": 3.92}}}, "structure": {"cell": {"a": 4.445, "c": 10.999}, "sites": [["La", "2g", 0, 0.5, 0.2616], ["Mg", "1a", 0, 0, 0], ["Ag", "1c", 0.5, 0.5, 0.5], ["Ag", "1d", 0, 0, 0.5], ["Ag", "2g", 0, 0.5, 0.863], ["Ga", "1b", 0.5, 0.5, 0], ["Ga", "2g", 0, 0.5, 0.6315]], "relaxed_in": "r²SCAN", "starting_structure": "a calculated one from the Alexandria database"}, "ground_state": {"method": "r²SCAN", "program": "dft", "energy_above_hull_meV_per_atom": 93, "magnetic_order": "none"}, "notes_on_the_results": {"notes": ["At Ga1, a coarser mesh of k-points changes the gradient by 19%.", "By Löwdin's projections, Ga1's p orbital along the axis of Vzz holds 0.94 electrons, and the two across it 1.01 each on average; Ga2's p orbital along the axis of Vzz holds 0.86 electrons, and the two across it 0.92 each on average. These counts move charge from anions to cations, so they compare only between sites with like neighbours, and to about 0.03 electron. In our tests an imbalance of under 0.2 electron followed the gradient poorly.", "At La, Mg, Ag1, Ag2 and Ag3, a coarser mesh of k-points may change the gradient by up to a quarter, or by 0.04 × 10²¹ V/m² where it is small."]}, "run_times": {"this_property": ["r²SCAN single point with electric field gradients (10 atoms, 1,960 k-points): 43 s on 16 vCPUs (AMD EPYC).", "r²SCAN single point with electric field gradients (10 atoms, 784 k-points): 63 s on 4 vCPUs (AMD EPYC).", "r²SCAN single point (10 atoms, 384 k-points): 40 s on 4 vCPUs (AMD EPYC).", "Together these used 18 vCPU-minutes."]}}